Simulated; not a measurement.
{"formula": "Ag2GeSiS4", "space_group": "Pmn2_1", "property": "Bader charges", "method": {"name": "r²SCAN, with Bader's analysis of the density", "program": "our DFT code", "known_error": "In our tests on over 100 crystals, our DFT code's and VASP's mean charges of an element differed by 0.01 e in the median, and by about 0.3 e at most, in perchlorates, where our DFT code's match a calculation with all the electrons."}, "notes": ["Sites are numbered by element in the order of the structure's list, and are given only where an element's atoms differ by 0.05 e or more.", "A Bader charge is not an oxidation state: in a salt it's usually smaller, and in an alloy it also counts how the atoms share the space.", "Our own script averages the atoms' charges, and gives any maximum of the density on a bond between two like atoms of a non-metal or metalloid to those atoms.", "The remaining notes are on the crystal's structure and ground state.", "r²SCAN puts Cu's and Ag's filled d levels too high, so such a compound's gap is typically 0.6 to 1.1 eV too narrow, and can close."], "structure": {"cell": {"a": 8.786, "b": 6.511, "c": 6.09}, "sites": [["Ag", "4b", 0.2518, 0.1948, 0], ["Ge", "2a", 0, 0.2856, 0.4673], ["Si", "2a", 0, 0.6555, 0.9978], ["S", "2a", 0, 0.3481, 0.8667], ["S", "2a", 0, 0.6392, 0.3556], ["S", "4b", 0.2039, 0.8063, 0.9109]], "relaxed_in": "r²SCAN", "starting_structure": "a calculated one from the Alexandria database"}, "values": {"mean_charges_e": {"Ag": 0.46, "Ge": 0.93, "Si": 2.65, "S": -1.12}, "charges_of_unlike_sites_e": {"S1": -1.1, "S2": -1.08, "S3": -1.16}, "mean_basin_volumes_Å3": {"Ag": 21.3, "Ge": 20.3, "Si": 6.0, "S": 26.3}}, "ground_state": {"method": "r²SCAN", "program": "our DFT code", "energy_above_hull_meV_per_atom": 40, "magnetic_order": "none"}, "run_times": {"this_property": ["Our DFT code, r²SCAN single point with Bader charges (16 atoms, 120 k-points): 49 s on 4 vCPUs (AMD EPYC)."]}}